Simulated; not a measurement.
{"formula": "Ca2CrNbO6", "space_group": "P2_1/c", "property": "core-level binding energy in X-ray photoemission", "of": {"line": "Cr 2p3/2"}, "method": {"name": "r²SCAN+U (U = 1 eV on Cr) without the valence electrons' spin–orbit coupling, with a core electron taken out of one atom in a supercell of 80 atoms, and the valence electrons relaxed (ΔSCF)", "program": "dft", "known_error": "We have set no line with a U against a measurement. Without one, r²SCAN's own energies in crystals with a gap were usually too high, by up to 1.3 eV for a 1s line and 3.8 for others."}, "notes": ["The spins were started in the crystal's antiferromagnetic order. The calculated moment on Cr, if it is real, would split the line into a multiplet. The hole's spin is lined up with it in the cheaper way, and only that one energy is given. Whether the hole leaves its atom in the same spin state isn't checked.", "Counted from the valence band's top, an energy tells as much of that top as of the atom's charge, and a spectrum that is counted from the Fermi level would lie higher.", "The energies are the calculation's own, with no measured line to set their scale. In the supercell, the DFT code's search for a lower state of the electrons was off. Satellites, vibrations and surfaces are left out.", "The remaining notes are on the crystal's structure and ground state.", "In our tests on oxides, the gap in r²SCAN with a U missed measured ones by 0.5 eV on average, and was about as often too wide as too narrow.", "r²SCAN+U can choose the wrong magnetic order, or give one to a crystal that really has none."], "structure": {"cell": {"a": 5.403, "b": 5.518, "c": 9.39, "beta": 124.93}, "sites": [["Ca", "4e", 0.2382, 0.0462, 0.7486], ["Cr", "2a", 0, 0, 0], ["Nb", "2d", 0.5, 0, 0.5], ["O", "4e", 0.1634, 0.2069, 0.4573], ["O", "4e", 0.2494, 0.7084, 0.4551], ["O", "4e", 0.3339, 0.0234, 0.25]], "relaxed_in": "r²SCAN+U (U = 1 eV on Cr)", "starting_structure": "a calculated one from the Open Quantum Materials Database"}, "values": {"binding_energy_from_the_valence_band_top_eV": 577.41, "counted_from": "the valence band's top"}, "ground_state": {"method": "r²SCAN+U", "program": "dft", "energy_above_hull_meV_per_atom": 0, "magnetic_order": "antiferromagnetic"}, "notes_on_the_results": {"notes": ["The same calculation in plain r²SCAN gives 577.56 eV.", "The hole leaves the supercell charged. The DFT code adds 0.38 eV for its periodic images, with the electrons' permittivity of 5.6 to 5.7 that it gives in PBEsol+U."]}, "run_times": {"this_property": ["r²SCAN+U single point (20 atoms, 24 k-points, spin-polarised): 18 s on 4 vCPUs (AMD EPYC).", "PBEsol+U DFPT permittivity and Born charges with their ground state (20 atoms, 90 k-points, further k-points of its own for the field's response, spin-polarised): 1.9 min on 16 vCPUs (AMD EPYC).", "pydefect, image-charge correction: 2 s on 4 vCPUs (AMD EPYC).", "r²SCAN+U ΔSCF core-level binding energy from a ground state and a core-hole run (80 atoms, 6 k-points, spin-polarised): 2.0 min on 16 vCPUs (AMD EPYC).", "r²SCAN single point (20 atoms, 24 k-points, spin-polarised): 17 s on 4 vCPUs (AMD EPYC).", "r²SCAN ΔSCF core-level binding energy from a ground state and a core-hole run (80 atoms, 6 k-points, spin-polarised): 2.0 min on 16 vCPUs (AMD EPYC).", "Together these used 96 vCPU-minutes."]}}